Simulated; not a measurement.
{"formula": "Ba2GeO4", "space_group": "Pnma", "property": "lattice thermal conductivity", "of": {"temperature_K": 300}, "method": {"name": "the phonons' Boltzmann equation with three-phonon, four-phonon and isotope scattering, and wave-like tunnelling between branches, on forces from r²SCAN", "program": "The DFT code, phono3py 4.13 and FourPhonon 1.3, with our own scripts for the force constants", "known_error": "In our test of r²SCAN near 300 K on 44 crystals that are bonded in three dimensions, it lay typically 13% above single crystals' measured values and 50% above polycrystals', and one in ten was off by a factor of 2."}, "notes": ["The crystal is taken as perfectly ordered, and any mixing of its elements on one kind of site, as in a solid solution, would usually lower the conductivity, and greatly if their masses differ widely.", "The conductivity is a mean over directions, for the perfect lattice as it is at 0 K, whether or not that survives to this temperature.", "The force constants were fitted to the forces in 50 randomly displaced supercells, with Born charges found by perturbation theory with r²SCAN.", "The strongest bonds set the cubic forces' share, which says little of a loosely held atom.", "The carriers' medians are weighted by the heat that each mode carries, and that of the free path needn't be the product of the other two. These medians follow whichever modes still carry the heat, so more scattering can raise them.", "Branches are counted from the lowest at each wavevector.", "The phonons' mesh has 189 wavevectors, and a listed mode's share of the heat is that of all its equivalent wavevectors together. The modes nearest Γ also stand for the longer waves that the mesh misses, so their shares, and those of the lowest frequencies, depend on the mesh.", "Tunnelling between branches is in the conductivity, and is left out of the shares of the heat and of the medians.", "An element's sites are numbered in the order in which the structure lists them.", "Wavevectors q are in the reciprocal axes of the conventional cell.", "The remaining notes are on the crystal's structure and ground state.", "The gap in r²SCAN is typically 20 to 30% too narrow, by our tests."], "caution": "The crystal's structure or ground state is in some doubt; see the notes after the results.", "values": {"conductivity_W_per_m_K": 1.7, "conductivity_by_axis_W_per_m_K": {"a": 1.3, "b": 1.8, "c": 1.8}, "isotopically_pure_conductivity_W_per_m_K": 1.7, "conductivity_in_100_nm_grains_W_per_m_K": 1.3, "conductivity_by_axis_within_one_100_nm_grain_W_per_m_K": {"a": 1.1, "b": 1.4, "c": 1.5}, "frequency_below_which_heat_is_carried_in_100_nm_grains_cm-1": {"50%": 43, "90%": 180}, "percent_of_heat_by_the_lowest_three_branches_in_100_nm_grains": 38, "lattice_thermal_diffusivity_mm2_per_s": 0.97, "isochoric_heat_capacity_MJ_per_m3_K": 1.72, "heat_carriers": {"median_free_path_nm": 12, "median_speed_km_per_s": 1.8, "median_lifetime_ps": 7.0, "percent_of_heat_capacity_that_carries_half_the_heat": 1.2}, "frequency_below_which_heat_is_carried_cm-1": {"50%": 36, "90%": 130}, "percent_of_heat_by_frequency_cm-1": {"0 to 50": 66, "50 to 100": 21, "100 to 150": 4, "150 to 200": 2, "200 to 250": 1, "250 to 300": 0, "300 to 350": 2, "over 350": 4}, "percent_of_heat_by_branch": {"1": 19, "2": 19, "3": 9, "4": 13, "5": 5, "6": 4, "7 to 84": 30}, "modes_that_carry_the_most_heat": [{"branch": 1, "at": "q = (0, 1/7, 0)", "equivalent_wavevectors": 2, "frequency_cm-1": 14, "speed_km_per_s": 2.2, "lifetime_ps": 88, "percent_of_heat": 3.5}, {"branch": 2, "at": "q = (0, 1/7, 0)", "equivalent_wavevectors": 2, "frequency_cm-1": 17, "speed_km_per_s": 2.7, "lifetime_ps": 52, "percent_of_heat": 3.1}, {"branch": 1, "at": "q = (1/3, 0, 0)", "equivalent_wavevectors": 2, "frequency_cm-1": 20, "speed_km_per_s": 2.1, "lifetime_ps": 50, "percent_of_heat": 3.0}, {"branch": 3, "at": "q = (0, 0, 1/9)", "equivalent_wavevectors": 2, "frequency_cm-1": 18, "speed_km_per_s": 2.6, "lifetime_ps": 46, "percent_of_heat": 2.9}, {"branch": 4, "at": "q = (0, 0, 1/9)", "equivalent_wavevectors": 2, "frequency_cm-1": 28, "speed_km_per_s": 4.2, "lifetime_ps": 16, "percent_of_heat": 2.7}, {"branch": 1, "at": "q = (0, 1/7, 1/9)", "equivalent_wavevectors": 4, "frequency_cm-1": 18, "speed_km_per_s": 2.0, "lifetime_ps": 42, "percent_of_heat": 2.6}, {"branch": 4, "at": "q = (0, 1/7, 0)", "equivalent_wavevectors": 2, "frequency_cm-1": 27, "speed_km_per_s": 4.2, "lifetime_ps": 17, "percent_of_heat": 2.5}, {"branch": 2, "at": "q = (1/3, 0, 0)", "equivalent_wavevectors": 2, "frequency_cm-1": 22, "speed_km_per_s": 2.5, "lifetime_ps": 29, "percent_of_heat": 2.5}], "heat_capacity_weighted_anharmonic_linewidth_percent_of_frequency": 3.7, "cubic_forces_at_classical_thermal_displacements_percent_of_harmonic": 18, "four_phonon_percent_of_heat_carrying_phonons_scattering": 8, "tunnelling_percent_of_conductivity": 17}, "structure": {"cell": {"a": 12.64, "b": 7.823, "c": 5.587}, "sites": [["Ba", "4a", 0, 0, 0], ["Ba", "4c", 0.2154, 0.25, 0.4849], ["Ge", "4c", 0.3997, 0.25, 0.9343], ["O", "4c", 0.0299, 0.25, 0.6899], ["O", "4c", 0.4065, 0.25, 0.2483], ["O", "8d", 0.1647, 0.5687, 0.311]], "relaxed_in": "r²SCAN", "starting_structure": "a calculated one from the Materials Project"}, "ground_state": {"method": "r²SCAN", "program": "dft", "energy_above_hull_meV_per_atom": 72, "magnetic_order": "none"}, "notes_on_the_results": {"notes": ["The conductivity would be 8% higher without four-phonon scattering, and 1% lower in the relaxation-time approximation.", "Our own correction for the longest sound waves, which phono3py's mesh samples poorly, gives 12% of the conductivity.", "The grains' walls are taken to scatter every phonon. The conductivity in grains includes 0.28 W/(m K) of tunnelling, which was calculated again with the walls' scattering added to the modes' widths. The values by axis within one grain include tunnelling.", "Tunnelling isn't calculated again for the mean values without four-phonon scattering and with one isotope of each element, but is held at 0.28 W/(m K).", "By the fitted force constants, the lowest optical mode at Γ is 16 cm⁻¹, with 93% of its kinetic energy on Ba (79% on Ba1 and 14% on Ba2); and the lowest mode of the waves that double the cell, at q = (1/2, 0, 1/2), is 24 cm⁻¹, with 77% of its kinetic energy on Ba (44% on Ba1 and 33% on Ba2) and 14% on O. Under 40 cm⁻¹ the fit can be off by tens of cm⁻¹, and can hide a weak instability. A mode can be low because its atoms are heavy, so these shares needn't show which atom is held most loosely.", "A separate calculation of its harmonic spectrum, by frozen waves, found no imaginary mode at its own wavevectors.", "The remaining notes are on the crystal's structure and ground state.", "The crystal lies 72 meV per atom above another structure of this formula, one from the Materials Project in space group P2_1/c."]}, "run_times": {"this_property": ["Drawing of randomly displaced supercells: 3 s on 4 vCPUs (Intel Xeon).", "r²SCAN single point, 54 runs: from 9 s (84 atoms, 2 k-points) to 45 s (140 atoms, 6 k-points) on 16 vCPUs (AMD EPYC), summing to 15 min.", "r²SCAN DFPT permittivity and Born charges with their ground state (28 atoms, 16 k-points, further k-points of its own for the field's response): 31 s on 16 vCPUs (AMD EPYC).", "phono3py and FourPhonon, phonon Boltzmann transport with three-phonon scattering and randomly sampled four-phonon processes, after a fit of force constants to given forces (28 atoms, 189 three-phonon q-points): 4.9 min on 16 vCPUs (Intel Xeon).", "Together these used 5.6 vCPU-hours."]}}